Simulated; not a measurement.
{"formula": "SrIn3Bi2", "space_group": "C2/m", "property": "Bader charges", "method": {"name": "r²SCAN+rVV10, with Bader's analysis of the density", "program": "our DFT code", "known_error": "In our tests on over 100 crystals, our DFT code's and VASP's mean charges of an element differed by 0.01 e in the median, and by about 0.3 e at most, in perchlorates, where our DFT code's match a calculation with all the electrons."}, "notes": ["Sites are numbered by element in the order of the structure's list, and are given only where an element's atoms differ by 0.05 e or more.", "A Bader charge is not an oxidation state: in a salt it's usually smaller, and in an alloy it also counts how the atoms share the space.", "Our own script averages the atoms' charges, and gives any maximum of the density on a bond between two like atoms of a non-metal or metalloid to those atoms.", "Electrons between the atoms, as in an electride, count as an atom's unless the density has a maximum there.", "The values leave out spin–orbit coupling."], "structure": {"cell": {"a": 16.683, "b": 4.989, "c": 9.235, "beta": 99.53}, "sites": [["Sr", "4i", 0.1644, 0, 0.2927], ["In", "4i", 0.0788, 0, 0.9042], ["In", "4i", 0.3078, 0, 0.0009], ["In", "4i", 0.4001, 0, 0.442], ["Bi", "4i", 0.1921, 0, 0.6745], ["Bi", "4i", 0.4795, 0, 0.7646]], "relaxed_in": "r²SCAN+rVV10", "starting_structure": "a calculated one from the Alexandria database"}, "values": {"mean_charges_e": {"Sr": 1.37, "In": 0.08, "Bi": -0.8}, "charges_of_unlike_sites_e": {"In1": 0.11, "In2": -0.05, "In3": 0.17, "Bi1": -0.91, "Bi2": -0.69}, "mean_basin_volumes_Å3": {"Sr": 21.3, "In": 29.0, "Bi": 40.7}}, "ground_state": {"method": "r²SCAN+rVV10", "program": "our DFT code", "energy_above_hull_meV_per_atom": 63, "magnetic_order": "none"}, "run_times": {"this_property": ["Our DFT code, r²SCAN+rVV10 single point with Bader charges (12 atoms, 270 k-points): 27 s on 16 vCPUs (AMD EPYC)."]}}